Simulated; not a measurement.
{"formula": "TaPd5Al2", "space_group": "I4/mmm", "property": "electric field gradients and quadrupole couplings", "method": {"name": "r²SCAN", "program": "our DFT code", "known_error": "In our tests on 74 crystals, none a known magnet or with a U, 83 quadrupole couplings lay typically 10% from the measured ones, but small ones can be far off, and in four salts with nearly degenerate d orbitals Fe's Mössbauer splittings were mostly 1.6 to 3 times too large."}, "notes": ["The gradients are for atoms at rest. Vzz is the tensor's principal value of largest size. A coupling is the size of eQVzz/h, for the isotope's tabulated quadrupole moment Q (Stone, IAEA, INDC(NDS)-0833, 2021). A site's number counts its element's sites in the structure's order.", "Spin–orbit coupling is left out, which can move the gradients at and beside Ta. In our tests it moved some heavy elements' by next to nothing, and Bi's in Bi₂Se₃ by over half.", "The gradients are those of the magnetic state, whose order, uneven filling of the orbitals or slight distortion can give a site a gradient or an asymmetry that the structure's symmetry forbids. Where it makes a site's atoms differ, the largest is given. An NQR line leaves out the hyperfine field of that order, which would split it."], "caution": "Some of these results are doubtful; see the notes after them.", "structure": {"cell": {"a": 4.01, "c": 14.615}, "sites": [["Ta", "2a", 0, 0, 0], ["Pd", "2b", 0, 0, 0.5], ["Pd", "8g", 0, 0.5, 0.1322], ["Al", "4e", 0, 0, 0.2538]], "relaxed_in": "r²SCAN", "starting_structure": "a calculated one from the Open Quantum Materials Database"}, "values": {"sites": {"Ta": {"Vzz_1e21_V_per_m2": null}, "Pd1": {"Vzz_1e21_V_per_m2": -6.87, "asymmetry": 0.0, "isotope": "105Pd", "quadrupole_coupling_size_MHz": 110, "highest_NQR_line_MHz": 32.9}, "Pd2": {"Vzz_1e21_V_per_m2": -3.51, "asymmetry": 0.91, "isotope": "105Pd", "quadrupole_coupling_size_MHz": 56.0, "highest_NQR_line_MHz": 15.0}, "Al": {"Vzz_1e21_V_per_m2": -0.64, "asymmetry": 0.0, "Vzz_axis": "along c", "isotope": "27Al", "quadrupole_coupling_size_MHz": 2.29, "highest_NQR_line_MHz": 0.686}}}, "ground_state": {"method": "r²SCAN", "program": "our DFT code", "energy_above_hull_meV_per_atom": 70, "magnetic_order": "ferromagnetic", "kind_of_order_is_decided_in_this_method": false}, "notes_on_the_results": {"notes": ["In 10²¹ V/m², Vzz comes out as −0.74 (asymmetry 0.00) at Ta. That isn't given as a value, since it changes much with the k-points.", "By Löwdin's projections, Al's p orbital along the axis of Vzz holds 0.88 electrons, and the two across it 0.75 each on average. These counts move charge from anions to cations, so they compare only between sites with like neighbours, and to about 0.03 electron. In our tests an imbalance of under 0.2 electron followed the gradient poorly.", "The gradient at Pd1 and Pd2 is what is left of large parts that cancel. In our repeats of gradients over 0.3 × 10²¹ V/m² that passed our other checks, our DFT code's and VASP's sizes differed by over a quarter at 3 of 36 sites of Pd and 12 of 55 of Pt.", "At Pd1 and Pd2, a coarser mesh of k-points may change the gradient by up to a quarter, or by 0.04 × 10²¹ V/m² where it is small.", "Where the asymmetry is near 1, Vzz's sign and axis say little.", "The remaining notes are on the crystal's structure and ground state.", "The magnetic order is undecided, since the lowest states are too close to rank with confidence. DFT often gives a metal weak moments that the real one lacks, so this one's may not be real."]}, "run_times": {"this_property": ["Our DFT code, r²SCAN single point with electric field gradients, 2 runs (8 atoms, spin-polarised): 29 s (1,728 k-points) and 38 s (3,200 k-points) on 16 vCPUs (AMD EPYC).", "Our DFT code, r²SCAN single point (8 atoms, 800 k-points, spin-polarised): 64 s on 4 vCPUs (AMD EPYC).", "Together these used 22 vCPU-minutes."]}}